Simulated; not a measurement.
{"formula": "TiSn(PO4)2", "space_group": "P2_1/m", "property": "phonon spectrum", "method": {"name": "harmonic phonons by finite displacements in r²SCAN", "program": "The DFT code for the forces and phonopy 4.13 for the dynamical matrices, with our own scripts for the force constants, their interpolation and the sums", "known_error": "In our tests of r²SCAN on insulators without moments, the highest optical frequency at Γ, without any longitudinal shift, was typically 1.3% from the measured one (91 crystals) and the entropy at 298 K 1.2% (62), with nine in ten within about 6 and 4%, but one soft polar mode was 30% too low. Those tests had phonopy's usual interpolation, and not this one, which hasn't been tested against measurement. It's least sure for the softest sound waves, which it can make too stiff or too soft, and so for the displacements, above all in layers, chains or molecules."}, "notes": ["The force constants are from frozen waves at 8 distinct wavevectors, on a superlattice that is at least 9 Å across. One further wave was calculated apart, and the interpolation doesn't use it.", "The LO–TO splitting is from Born charges and ε∞ found by perturbation theory with r²SCAN.", "The optical frequencies at Γ are without the shift of the longitudinal modes.", "On a superlattice under 10 Å across the displacements may be off by 5% or more, since it has few of the long waves on which they rest.", "The sums over the modes are given whether or not the crystal survives to each temperature, and leave out anharmonicity and thermal expansion.", "An instability between the calculated wavevectors could be missed, as could a weak one to a uniform strain.", "The Debye temperature is that of a Debye spectrum with the same mean frequency, and can lie far from the usual one, which rests on the sound waves.", "Wavevectors q are in the reciprocal axes of the conventional cell.", "The values leave out spin–orbit coupling.", "The remaining notes are on the crystal's structure and ground state.", "The gap in r²SCAN is typically 20 to 30% too narrow, by our tests."], "structure": {"cell": {"a": 4.99, "b": 6.25, "c": 10.517, "beta": 100.52}, "sites": [["Ti", "2e", 0.1625, 0.25, 0.2021], ["Sn", "2e", 0.2719, 0.25, 0.6803], ["P", "2e", 0.8072, 0.25, 0.3752], ["P", "2e", 0.8806, 0.25, 0.8991], ["O", "2e", 0.1642, 0.25, 0.8662], ["O", "2e", 0.4986, 0.25, 0.3234], ["O", "2e", 0.867, 0.25, 0.5186], ["O", "2e", 0.9079, 0.25, 0.0488], ["O", "4f", 0.0543, 0.5675, 0.692], ["O", "4f", 0.28, 0.546, 0.1536]], "relaxed_in": "r²SCAN", "starting_structure": "a calculated one from the Alexandria database"}, "values": {"has_imaginary_modes": false, "highest_frequency_cm-1": 1278, "optical_frequencies_at_gamma_cm-1": [48, 72, 77, 85, 116, 122, 126, 131, 142, 169, 175, 177, 186, 197, 199, 208, 209, 227, 245, 246, 256, 260, 269, 277, 294, 308, 308, 316, 326, 344, 346, 350, 373, 385, 405, 411, 432, 445, 486, 499, 502, 517, 520, 531, 545, 548, 565, 588, 595, 621, 623, 674, 686, 908, 925, 929, 934, 939, 945, 968, 969, 977, 978, 1016, 1054, 1074, 1079, 1202, 1252], "highest_longitudinal_frequency_at_gamma_cm-1": 1278, "frequencies_at_zone_boundary_cm-1": {"q = (0, 0, 1/2)": [29, 36, 50, 55, 65, 86, 95, 112, 122, 131, 132, 139, 163, 165, 173, 192, 196, 208, 210, 212, 214, 244, 256, 258, 260, 266, 281, 294, 307, 313, 315, 325, 346, 348, 351, 371, 391, 411, 432, 440, 444, 493, 501, 517, 518, 520, 531, 547, 549, 565, 587, 595, 621, 624, 687, 690, 908, 925, 928, 935, 939, 952, 968, 972, 977, 1007, 1016, 1072, 1080, 1142, 1202, 1278], "q = (0, 1/2, 1/2)": [51, 51, 60, 60, 93, 93, 111, 111, 135, 135, 160, 160, 163, 163, 191, 191, 200, 200, 206, 206, 228, 228, 244, 244, 262, 262, 311, 311, 318, 318, 343, 343, 345, 345, 368, 368, 402, 402, 435, 435, 464, 464, 496, 496, 529, 529, 544, 544, 568, 568, 605, 605, 625, 625, 661, 661, 908, 908, 935, 935, 968, 968, 973, 973, 989, 989, 1053, 1053, 1083, 1083, 1219, 1219], "q = (1/2, 0, 0)": [53, 60, 62, 71, 73, 80, 101, 102, 108, 135, 155, 160, 170, 184, 191, 197, 204, 210, 218, 234, 234, 239, 239, 248, 254, 259, 293, 294, 294, 308, 317, 324, 332, 351, 357, 364, 367, 382, 410, 433, 455, 478, 505, 512, 514, 526, 532, 546, 552, 563, 590, 608, 620, 636, 695, 700, 911, 925, 928, 929, 934, 937, 961, 970, 972, 974, 1084, 1092, 1107, 1112, 1194, 1211], "q = (0, 1/2, 0)": [54, 54, 61, 61, 92, 92, 124, 124, 136, 136, 151, 151, 170, 170, 189, 189, 199, 199, 203, 203, 214, 214, 243, 243, 287, 287, 308, 308, 322, 322, 339, 339, 345, 345, 360, 360, 398, 398, 435, 435, 464, 464, 494, 494, 527, 527, 548, 548, 569, 569, 610, 610, 623, 623, 660, 660, 907, 907, 937, 937, 968, 968, 973, 973, 988, 988, 1057, 1057, 1075, 1075, 1218, 1218], "q = (1/2, 1/2, 0)": [54, 54, 90, 90, 122, 122, 126, 126, 149, 149, 162, 162, 177, 177, 184, 184, 202, 202, 214, 214, 226, 226, 243, 243, 250, 250, 306, 306, 310, 310, 335, 335, 346, 346, 356, 356, 388, 388, 441, 441, 456, 456, 497, 497, 526, 526, 547, 547, 568, 568, 601, 601, 623, 623, 673, 673, 908, 908, 932, 932, 948, 948, 971, 971, 975, 975, 1091, 1091, 1113, 1113, 1201, 1201], "q = (1/2, 1/2, 1/2)": [56, 56, 89, 89, 122, 122, 130, 130, 150, 150, 162, 162, 169, 169, 192, 192, 198, 198, 214, 214, 228, 228, 239, 239, 244, 244, 305, 305, 316, 316, 329, 329, 343, 343, 371, 371, 382, 382, 439, 439, 461, 461, 494, 494, 526, 526, 549, 549, 566, 566, 601, 601, 623, 623, 674, 674, 908, 908, 933, 933, 947, 947, 970, 970, 974, 974, 1088, 1088, 1117, 1117, 1201, 1201], "q = (1/2, 0, 1/2)": [62, 62, 67, 74, 80, 98, 100, 110, 128, 129, 133, 152, 163, 182, 185, 204, 211, 218, 219, 222, 223, 240, 244, 245, 255, 263, 286, 287, 292, 300, 311, 328, 343, 355, 357, 366, 374, 382, 410, 433, 446, 486, 505, 509, 516, 522, 535, 547, 550, 563, 590, 608, 620, 636, 692, 704, 911, 926, 928, 932, 935, 937, 961, 967, 972, 975, 1064, 1104, 1108, 1119, 1194, 1210]}, "dispersion_cm-1": {"(ζ, 0, 0)": {"ζ = 0": [0, 0, 0, 48, 72, 77, 108, 116, 122, 126, 131, 142, 169, 177, 177, 186, 197, 199, 209, 212, 227, 245, 246, 256, 260, 274, 279, 294, 308, 308, 316, 326, 344, 346, 373, 376, 385, 411, 431, 432, 445, 488, 499, 508, 517, 520, 531, 546, 548, 565, 592, 595, 623, 643, 682, 686, 908, 925, 929, 934, 939, 953, 968, 969, 977, 1016, 1040, 1062, 1079, 1116, 1202, 1256], "ζ = 1/4*": [36, 39, 63, 80, 80, 88, 96, 107, 119, 138, 145, 160, 161, 177, 189, 193, 204, 205, 211, 215, 218, 241, 246, 249, 257, 262, 275, 289, 304, 305, 312, 326, 353, 358, 361, 370, 378, 410, 411, 433, 452, 484, 499, 502, 516, 523, 532, 544, 555, 564, 591, 600, 617, 645, 683, 701, 908, 925, 929, 934, 938, 944, 965, 968, 974, 985, 1073, 1078, 1087, 1116, 1198, 1233], "ζ = 1/2": [53, 60, 62, 71, 73, 80, 101, 102, 108, 135, 155, 160, 170, 184, 191, 197, 204, 210, 218, 234, 234, 239, 239, 248, 254, 259, 293, 294, 294, 308, 317, 324, 332, 351, 357, 364, 367, 382, 410, 433, 455, 478, 505, 512, 514, 526, 532, 546, 552, 563, 590, 608, 620, 636, 695, 700, 911, 925, 928, 929, 934, 937, 961, 970, 972, 974, 1084, 1092, 1107, 1112, 1194, 1211]}, "(0, ζ, 0)": {"ζ = 0": [0, 0, 0, 48, 72, 77, 85, 116, 126, 131, 131, 142, 169, 175, 177, 190, 197, 207, 208, 209, 227, 245, 246, 258, 269, 277, 291, 308, 308, 310, 326, 344, 345, 350, 373, 378, 385, 405, 411, 436, 445, 486, 499, 502, 518, 531, 545, 548, 565, 581, 588, 595, 621, 623, 674, 686, 908, 929, 934, 939, 945, 968, 969, 977, 978, 1016, 1030, 1054, 1074, 1079, 1202, 1252], "ζ = 1/4*": [29, 42, 54, 60, 86, 93, 93, 111, 127, 140, 143, 164, 166, 174, 177, 185, 195, 198, 201, 210, 224, 232, 242, 256, 278, 283, 295, 305, 315, 316, 331, 339, 348, 348, 368, 371, 394, 405, 420, 439, 449, 480, 496, 497, 513, 544, 545, 548, 559, 575, 593, 608, 621, 623, 667, 674, 905, 921, 933, 937, 961, 969, 970, 975, 979, 1003, 1045, 1057, 1073, 1078, 1206, 1239], "ζ = 1/2": [54, 54, 61, 61, 92, 92, 124, 124, 136, 136, 151, 151, 170, 170, 189, 189, 199, 199, 203, 203, 214, 214, 243, 243, 287, 287, 308, 308, 322, 322, 339, 339, 345, 345, 360, 360, 398, 398, 435, 435, 464, 464, 494, 494, 527, 527, 548, 548, 569, 569, 610, 610, 623, 623, 660, 660, 907, 907, 937, 937, 968, 968, 973, 973, 988, 988, 1057, 1057, 1075, 1075, 1218, 1218]}, "(0, 0, ζ)": {"ζ = 0": [0, 0, 0, 48, 72, 77, 109, 116, 122, 126, 131, 143, 169, 175, 177, 186, 197, 199, 209, 211, 227, 245, 246, 256, 260, 275, 283, 294, 308, 308, 316, 326, 344, 346, 350, 373, 385, 411, 432, 439, 445, 498, 499, 516, 517, 520, 531, 548, 549, 565, 589, 595, 622, 623, 686, 690, 908, 925, 929, 934, 939, 952, 969, 969, 977, 1007, 1016, 1073, 1079, 1142, 1202, 1278], "ζ = 1/4*": [19, 27, 31, 56, 71, 73, 105, 114, 122, 129, 131, 141, 166, 170, 175, 191, 194, 202, 209, 212, 222, 245, 250, 257, 260, 275, 279, 294, 307, 310, 315, 325, 345, 347, 351, 372, 388, 411, 432, 439, 445, 495, 500, 516, 517, 520, 531, 547, 549, 565, 588, 595, 621, 624, 686, 690, 908, 925, 929, 935, 939, 952, 968, 971, 977, 1007, 1016, 1072, 1079, 1142, 1202, 1278], "ζ = 1/2": [29, 36, 50, 55, 65, 86, 95, 112, 122, 131, 132, 139, 163, 165, 173, 192, 196, 208, 210, 212, 214, 244, 256, 258, 260, 266, 281, 294, 307, 313, 315, 325, 346, 348, 351, 371, 391, 411, 432, 440, 444, 493, 501, 517, 518, 520, 531, 547, 549, 565, 587, 595, 621, 624, 687, 690, 908, 925, 928, 935, 939, 952, 968, 972, 977, 1007, 1016, 1072, 1080, 1142, 1202, 1278]}}, "density_of_states": {"bin_width_cm-1": 100, "percent_of_modes": [8, 16, 14, 14, 8, 11, 6, 0, 0, 14, 4, 2, 2]}, "mean_frequency_cm-1": 478, "mean_frequency_by_element_cm-1": {"Ti": 329, "Sn": 117, "P": 628, "O": 505}, "debye_temperature_of_the_mean_frequency_K": 918, "widest_gap_cm-1": 196, "branch_groups": [{"branches": 54, "range_cm-1": [0, 646], "kinetic_energy_percent": {"O": 66, "P": 13, "Sn": 11, "Ti": 11}}, {"branches": 2, "range_cm-1": [660, 707], "kinetic_energy_percent": {"O": 71, "P": 23}}, {"branches": 14, "range_cm-1": [903, 1146], "kinetic_energy_percent": {"O": 71, "P": 28}}, {"branches": 2, "range_cm-1": [1194, 1278], "kinetic_energy_percent": {"O": 58, "P": 41}}], "zero_point_energy_meV_per_atom": 89.0, "vibrational_free_energy_meV_per_atom": {"50 K": 89, "100 K": 87, "200 K": 79, "298 K": 65, "600 K": -11, "1000 K": -163}, "vibrational_entropy_J_per_K_mol_atoms": {"50 K": 1.4, "100 K": 4.5, "200 K": 11.1, "298 K": 17.0, "600 K": 30.5, "1000 K": 42.1}, "isochoric_heat_capacity_J_per_K_mol_atoms": {"50 K": 2.6, "100 K": 6.7, "200 K": 12.7, "298 K": 16.5, "600 K": 21.7, "1000 K": 23.6}, "isochoric_specific_heat_at_298_K_J_per_g_K": 0.554, "mean_on_site_force_constant_N_per_m": {"Ti": 382, "Sn": 144, "P": 963, "O": 336}, "rms_displacement_along_one_axis_at_298_K_Å": {"Ti": 0.078, "Sn": 0.104, "P": 0.079, "O": 0.101}, "rms_displacement_along_one_axis_at_0_K_Å": {"Ti": 0.039, "Sn": 0.041, "P": 0.041, "O": 0.059}, "rms_displacement_by_axis_at_298_K_Å": {"Ti": {"a": 0.08, "b": 0.074, "c": 0.081}, "Sn": {"a": 0.1, "b": 0.085, "c": 0.117}, "P": {"a": 0.086, "b": 0.074, "c": 0.082}, "O": {"a": 0.104, "b": 0.098, "c": 0.104}}}, "ground_state": {"method": "r²SCAN", "program": "dft", "energy_above_hull_meV_per_atom": 73, "magnetic_order": "none"}, "notes_on_the_results": {"notes": ["For the interpolation, each force constant, apart from the dipoles' part, which is summed by Ewald's method, is shared among its pair's periodic images, with weights that fall as the seventh power of their distance, and the shares are then adjusted to meet Born and Huang's conditions of rotational invariance and zero stress. That leaves the modes at the superlattice's own wavevectors as they were calculated.", "Calculated apart, the lowest mode is 29 cm⁻¹ at q = (1/5, 0, 0), where the interpolation gives 29.", "The zone's boundary is listed only where a wave doubles the cell. The softest mode there has 39% of its kinetic energy on O, 28% on Sn, 18% on P and 15% on Ti. O moves furthest.", "The dispersion's lines are in the reciprocal axes of the conventional cell, and run from Γ up to the wave that doubles the primitive cell. A point with * is interpolated, which is least sure for the lowest branches, and can make a real mode imaginary, or an imaginary one real. At ζ = 0 the longitudinal modes have their shift for that direction. On a superlattice under 10 Å across, a low mode with * can be off by half or more, as one was in our test of HfVGe."]}, "run_times": {"this_property": ["r²SCAN single point, 206 runs: from 9 s (24 atoms, 90 k-points) to 1.7 min (120 atoms, 18 k-points) on 16 vCPUs, summing to 2.0 h.", "r²SCAN DFPT permittivity and Born charges with their ground state (24 atoms, 48 k-points, further k-points of its own for the field's response): 15 s on 16 vCPUs (AMD EPYC).", "phonopy, phonon spectrum and thermal properties from given force constants (24 atoms): 8 s on 4 vCPUs (AMD EPYC).", "phonopy, phonon spectrum and thermal properties from given force constants (24 atoms): 47 s on 1 vCPU (Intel Xeon).", "phonopy, phonon density of states from given force constants (24 atoms): 14 s on 1 vCPU (Intel Xeon).", "phonopy, phonon dispersion from given force constants (24 atoms): 1 s on 1 vCPU (Intel Xeon).", "Together these used 32 vCPU-hours."]}}